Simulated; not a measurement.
{"formula": "MgAuZn11", "space_group": "C2/m", "property": "orbital make-up of the electronic states", "method": {"name": "r²SCAN, with Löwdin's projections of the states", "program": "our DFT code", "known_error": "In our tests on 61 crystals, our DFT code and VASP agreed within 0.05 eV on a centre and 1 point on a share nine times in ten, but another choice of orbitals often changes a share by 10 to 60% of itself, and typically moves a centre by 0.1 eV, or by 0.3 for an early metal's d and 0.7 for a metal's p."}, "notes": ["Our DFT code projects the states on free atoms' orbitals, made orthogonal by Löwdin's method, and our own script averages over energy, so counts and shares are approximate.", "A shell's centre is the mean energy of the middle 80% of its filled states, over all its element's atoms, and its marks are the means around their 10% and 90% points. Its count includes its share of the bonds, so a formally empty shell has one too.", "In our tests against measurement (in arXiv:1505.05245 and arXiv:2007.11150), r²SCAN put the d states of Zn and Cd 1.6 to 3.2 eV too high.", "Energies are from the Fermi level, and states are counted down to −12 eV, or −17 for Zn 3d. A shell may have gaps between its marks, so its centre is a mean and needn't be a level. Weight in a distant band can pull a mark far out, and the centre too.", "Densities of states are of both spins, and are converged to about 5%, except beside narrow peaks and in dips. Those at the Fermi level are averaged over about 0.1 eV, so beside a steep edge they take in its tail.", "These states are calculated without spin–orbit coupling, which would split Au 5d."], "caution": "Some of these results are doubtful; see the notes after them.", "values": {"filled_shells": {"Au 5d": {"electrons_per_atom": 9.8, "centre_eV": -5.7, "lower_mark_eV": -7.8, "upper_mark_eV": -4.3}, "Zn 3d": {"electrons_per_atom": 10.0, "centre_eV": -7.93, "lower_mark_eV": -8.7, "upper_mark_eV": -7.3}}, "states_at_the_fermi_level_per_eV_per_atom": 0.28, "mean_states_per_eV_per_atom_in_ranges_from_the_fermi_level": {"−1.5 to 0 eV": 0.26, "−0.3 to 0 eV": 0.3, "0 to 0.3 eV": 0.26, "0 to 1.5 eV": 0.24}, "shares_at_the_fermi_level_percent": {"Zn 3d": 2, "Au 5d": 2, "the rest": 96}, "states_at_the_fermi_level_per_eV_per_atom_of_its_element": {"Au 5d": 0.063, "Zn 3d": 0.007}}, "structure": {"cell": {"a": 5.299, "b": 12.519, "c": 6.597, "beta": 113.67}, "sites": [["Mg", "2a", 0, 0, 0], ["Au", "2c", 0, 0, 0.5], ["Zn", "2d", 0, 0.5, 0.5], ["Zn", "4e", 0.25, 0.25, 0], ["Zn", "8j", 0.0995, 0.3871, 0.2163], ["Zn", "8j", 0.1871, 0.1761, 0.3518]], "relaxed_in": "r²SCAN", "starting_structure": "a calculated one from the Alexandria database"}, "ground_state": {"method": "r²SCAN", "program": "our DFT code", "energy_above_hull_meV_per_atom": 52, "magnetic_order": "none"}, "notes_on_the_results": {"notes": ["Within 1.5 eV of the Fermi level the density of states, per eV and atom and averaged over about 0.1 eV, is highest (0.30) at −0.15 eV. Within 1.5 eV of the Fermi level it is lowest (0.22) at +0.75 eV.", "The rest of the states lies in shells that aren't named, such as most elements' outer s, or in no orbital, as between the atoms. At the Fermi level it is so large that the named shells are a poor description. Most metals' empty p shells aren't projected on, so their neighbours' counts and shares take in part of that weight."]}, "run_times": {"this_property": ["Our DFT code, r²SCAN single point with density of states (13 atoms, 384 k-points, 2,475-point k-mesh for the density of states): 95 s on 16 vCPUs (Intel Xeon)."]}}